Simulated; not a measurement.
{"formula": "Ce2Zn17", "space_group": "R-3m", "property": "magnetic ground state among collinear orders", "method": {"name": "r²SCAN", "program": "dft", "known_error": "On compounds of Ce, Yb and the actinides in our tests, it told rightly whether a magnet has a net moment or is an antiferromagnet in 29 of 41, and gave moments to 30 of 43 that have no magnetic order."}, "notes": ["The moments are spins alone, and a site's is that within a sphere whose radius is about 0.4 of its atom's shortest bond.", "r²SCAN leaves the 4f electron of trivalent Ce at the Fermi level, which can make an insulator a metal. A partly filled 4f shell has several states in r²SCAN, and a calculation can end in one that is up to 0.1 eV per atom above the lowest.", "r²SCAN can give a metal moments that are too large, or that the real one lacks, and can choose the wrong order.", "The moment on Ce is the spin alone, without the orbital moment, which opposes the spin and is usually larger."], "caution": "Some of these results are doubtful; see the notes after them.", "values": {"magnetic_order": "antiferromagnetic", "kind_of_order_is_decided_in_this_method": true, "net_moment_μB_per_formula_unit": 0.0, "site_moments_μB": {"Ce": [0.94, -0.94]}, "list_of_orders": [{"order": "the ground state's order (spins opposed in none of the Ce–Ce pairs at 4.27 Å and 1/3 at 5.18 Å)", "energy_meV_per_magnetic_atom": -26}, {"order": "spins opposed in all of the Ce–Ce pairs at 4.27 Å and 1/3 at 5.18 Å", "energy_meV_per_magnetic_atom": -26}, {"order": "spins opposed in none of the Ce–Ce pairs at 4.27 Å and 2/3 at 5.18 Å", "energy_meV_per_magnetic_atom": -21}, {"order": "spins opposed in all of the Ce–Ce pairs at 4.27 Å and 2/3 at 5.18 Å", "energy_meV_per_magnetic_atom": -16.4}, {"order": "parallel spins", "energy_meV_per_magnetic_atom": 0}]}, "structure": {"cell": {"a": 8.953, "c": 13.127}, "sites": [["Ce", "6c", 0, 0, 0.3366], ["Zn", "6c", 0, 0, 0.0987], ["Zn", "9d", 0.5, 0, 0.5], ["Zn", "18f", 0.291, 0, 0], ["Zn", "18h", 0.1637, 0.8363, 0.4878]], "relaxed_in": "r²SCAN", "starting_structure": "a measured one from the Crystallography Open Database"}, "ground_state": {"method": "r²SCAN", "program": "dft", "energy_above_hull_meV_per_atom": 0}, "notes_on_the_results": {"notes": ["By their coarse meshes of k-points, the list's energies can be several meV off.", "Spins are parallel out to 4.29 Å, and opposed in 1/3 of the Ce–Ce pairs at 5.17 Å and in 1/3 at 6.77 Å. The spins form (101) layers 2.2 to 4.5 Å apart, two up and two down.", "This is the lowest state found from ten collinear starts. The list's distances and energies, per Ce, are from rougher runs with fewer k-points, on the structure to which parallel spins first relaxed. With the two compared states relaxed and with the full k-points, this state lies 13.7 meV per Ce below parallel spins. The list leaves out further states, from +57 up.", "Parallel spins gain 6.4 meV per Ce by a distortion that changes the crystal's symmetry, to which an opposed order led, and the comparison allows for that. Much of that gain may come from another filling of the f orbitals, and not from the atoms' moves."]}}